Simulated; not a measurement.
{"film": "CoSi", "face": "CoSi(100)", "precursor": "CoH(PF3)4", "co_reactants": ["SiH2I2"], "about": "A calculated cycle of thermal atomic layer deposition (ALD), in growth on one face of the film itself, so it says nothing of nucleation on another material. Its values are calculated, and use a measurement only where they say so. The precursor and the process may never have been tried, and volatility wasn't calculated. * marks an adsorbed species, (g) a gas and (s) a solid. Formulas show which atoms are joined, and no multiple bonds.", "caveat": "In rev-vdW-DF2's tests of this slab with Cl, CO and an adatom, a finer k-mesh than the energies' moved an energy of adsorption by up to 0.008 eV (0.5%), a wider cell (where the site was the same) by 0.005 eV (0.3%), and more held layers by 0.01 eV (0.7%), where the percentages are of those energies' mean size. The clean slab has no moment in rev-vdW-DF2, but r²SCAN+rVV10 has a magnetic state that is 20 meV an atom lower, which isn't used.", "series": ["Thermal ALD on CoSi(100) with SiH2I2, in which the metal's precursor changes", "Thermal ALD on CoSi(100) from CoH(PF3)4, in which the co-reactant changes", "Thermal ALD from CoH(PF3)4 and SiH2I2, in which the film or its face changes"], "conditions": "CoH(PF3)4 at 10 Pa for 2 s, then SiH2I2 at 100 Pa for 10 s, each followed by 5 s in vacuum.", "method": {"slab": "The slab was cut from the crystal at rev-vdW-DF2's lattice (a = 4.419 Å), and is 7.5 Å thick, with its lowest 50% of atoms held and Co and Si outermost. In rev-vdW-DF2 it had the lowest surface energy, by only 1 to 3%, of 29 endings of 6 low-index faces that aren't polar, each in its smallest cell, at chemical potentials midway between those of the film's equilibria with its two neighbouring solids.", "dft": "Plane-wave PAW DFT in our DFT code. Each adsorbed fragment and each step was calculated alone on a slab about 11 to 14 Å wide. Learned potentials proposed poses and paths, and rev-vdW-DF2 gave the structures and the adsorbates' harmonic vibrations. r²SCAN+rVV10, optB88-vdW and RPBE are single points on those. optB88-vdW is close kin to rev-vdW-DF2, so their agreement shows little. RPBE has no dispersion, and can leave a molecule unbound on those structures, which acts as a false barrier to its landing, so its kinetics means little for bulky precursors. r²SCAN+rVV10 would make this slab a magnet, so for states with a moment it ran without spin, and rev-vdW-DF2's change with spin was added. ", "network": "The steps were listed by rule: the loss of each ligand, the scissions of small fragments, chosen transfers of H and of ligands, and the ways to volatile products. A step outside that list may be faster. A metal complex or silane that any of our cycles doses is taken only in the pose in which it lands, even where a step makes it on the face. Some have a form that is lower by 0.2 to about 2 eV, so such a step can be far too slow.", "rates": "Harmonic transition-state theory, on the adsorbates' own modes less a saddle's lowest, with those under 50 cm⁻¹ raised to that, and ideal gases with their full entropy. There's no tunnelling, and equivalent paths count once. Diffusion and a molecule's landing in its adsorbed state are assumed to have no barrier. An atom joins or leaves a solid, with no barrier, as a bare adatom. On a flat face a lone one usually lies well above the solid, so the last ligand may leave more easily at a real step or island. A metal atom can also do so with one of the face's O, as at a kink, and in a further run with one halogen. Either can give etching, which may or may not be real. Where DFT's layers of a compound film's own elements, or of Al or Zn, gather into islands, atoms also pass straight between those and the solids, which can speed etching as well as growth, though a step's values are a lone adatom's. Other atoms first have to leave theirs.", "simulation": "Our own mean-field rate equations, with 15 sites a nm² and nothing fitted to measurements, ran from the clean face for up to 100 cycles. Residues can go on building up for thousands, so even a growth that isn't marked as still changing may later fall, or stop. By-products never return, one with a metal, Si or B but no C or H leaves no faster than its vapour pressure in that functional allows (where it isn't also a reactant, and the calculated solids and 100 Pa of O2 can make it up; RPBE's is often many powers of ten above the others', and can give false etching), and the face keeps its structure. In a cycle, residues stay on top and block the face, and a solid that their chemical potentials favour is only noted. The precursor was also run by itself, on the steps that all its cycles on this face share, and once more with its metal's carbides, nitrides, oxides and phosphides free to grow and one atomic layer of the film within reach. Any carbon of its own can also become graphite, with no barrier, in a third such run, and in no other. In those three its own O, and its N except on a nitride, are crowded as its other fragments are. No other solid has a surface of its own, so the model can miss the growth of an oxide that ends a real window. The cycles ended sooner only where they repeated exactly, or were very slow to integrate. Any others are marked as still changing if their deposit varied by over 5% plus 0.005 atoms a nm² in the last 30, unless they swing. A swing's mean can depend on the time steps. The metal and each calculated compound of the film's two elements can grow, with no barrier to nucleation or to mixing, though a bare metal atom reaches a compound only through its pure solid, and one atomic layer of the earlier film can react in each cycle, or in the whole of a reactant's run by itself. Many windows rest on that depth. Si or B that nothing takes up stays adsorbed, so its dose limits itself by assumption. Bare foreign adatoms that are under 1e-20 a site name no solid, unless the face also holds islands of them, or bare carbon chains.", "crowding": "A fragment's binding weakens as in DFT's layers of it, or of one with the same two or more atoms other than H, and steeply beyond the densest, which a small cell can make too sharp for a large ligand. Any other, and NH3, is raised by the layer's spreading pressure times its van der Waals footprint, and if it's volatile by at most its binding. Any attraction in DFT's layers is left out, unless single atoms gather into islands. A gas with a calculated vapour pressure counts as volatile above 1e-4 Pa, a sharp switch that can itself start or stop the growth. Only this cycle's own layers lend their curves, so another cycle on this face may crowd the same fragment differently. A molecule that may lie on top of the layer takes almost no room, so one that evaporates slowly can pile up past a layer. A metal complex's saddle is raised as its reactants are, and any other by the mean of its two sides. There are no hydrogen bonds between unlike species, so NH3 and H2O are hindered too much. In 5678 of our rev-vdW-DF2 calculations of a fragment or a saddle in a layer of another, made after this rule was chosen, the mean rise was 0.52 eV, and 0.80 eV by this rule, whose mean error was 0.50 eV (77% of the rises' mean size). 40% of those layers were of O, CO, Cl or F, and 75% on pure metals. A full layer can jam, since a step's products need their whole size in it, which can give a false lack of growth. Growth can be very sensitive to those sizes: making one residue 7% smaller cut one cycle's a hundredfold, and giving fragments that differ only in H their own sizes, in place of one, moved some onsets by over 200 K, in several functionals alike. The model also assumes that H crowds only H, that bare metal atoms crowd only each other, that a co-reactant's own O, N, halogen, Si, B, Al or Zn species crowd only each other (but for O beside a halide or oxide precursor), and that all the rest crowd each other. In DFT's layers those groups do crowd each other. The assumption stands in for a real layer's defects and for reactions on top of it, so the groups' amounts can add up to more than a real face holds. One further run has a single group."}, "checks_against_measurements": ["This model missed our pass mark against published processes (70% of each outcome right, and temperatures within 50 K, better than guessing their median and 75% in order). So did an earlier version, whose cases guided its changes. It ran at its own doses, on flat faces, and is fitted to no case, but wasn't built blind to any. Growth counted, self-limited or not, at any temperature that the paper tried, unless one foreign solid stayed favoured. The figures are rev-vdW-DF2's. Its new cases are too few for a pass. Of 6 processes that grew the metal, it grew it in 3, but all of those are just old cases with one more dose. In 6 that grew an oxide or a nitride, it grew no metal, but nothing else either. For 7 precursors, its temperatures of decomposition were a mean 219 K from the published ones (42% of the absolute temperature; +162 K with its sign), or 120 K (23%; +40 K) if their carbon can become graphite, against 85 K for guessing their median. Many of the published ones are only upper bounds, and one is disputed. On the old cases, which are no test of the changes, it grew the metal in 19 of the 24 that did (RPBE in 4, and rev-vdW-DF2 in 2 if every adsorbate crowds every other), and wrongly in 3 of the 11 that didn't. It was off by 78 K (16%; +58 K) in 18 lowest reported temperatures of growth, against 47 K for guessing, and by 267 K (50%; +255 K) in 8 of decomposition, or 126 K (24%; +37 K) with graphite, against 86 K. Temperatures outside 50 to 650 °C count as those ends, and without graphite 9 of the 15 precursors didn't decompose below 650 °C. Most of the processes that grew the metal burn the ligands of Ru, Rh or Ir, and none confirms the model's growth from a chloride, or of a silicide or an aluminide.", "Against the tabulated enthalpies of 26 whole reactions of 12 precursors (halides, carbonyls and RuO₄), for each molecule of precursor, the mean absolute error was 1.57 eV (47% of the mean size) in rev-vdW-DF2, 1.59 (47%) in r²SCAN+rVV10, 1.94 (57%) in optB88-vdW and 1.76 (52%) in RPBE. Every one was too far uphill in every method, so the methods' spread doesn't show this error. VASP repeated three of them in all but RPBE, and was a further 0.05 to 0.36 eV uphill (2% to 13% of the error). In rev-vdW-DF2, 93 differences between them of over 0.3 eV (5.1 on average) were 15% off, and 95% had the right sign. So rev-vdW-DF2 missed our pass mark (0.5 eV and 15%). For 3 that burn two precursors' ligands, the mean absolute error was 5.53 eV (8.9% of the mean size) in rev-vdW-DF2, 4.46 (7.1%) in r²SCAN+rVV10, 5.67 (9.1%) in optB88-vdW and 4.88 (7.8%) in RPBE. So rev-vdW-DF2 missed our pass mark (the same).", "Against 15 barriers of small molecules on Ru, Rh, Ir and NiAl, derived from measurements (three are those of functionals that match molecular beams, one of them RPBE), the mean absolute error was 0.41 eV (46% of the mean size) in rev-vdW-DF2, 0.50 (55%) in r²SCAN+rVV10, 0.35 (39%) in optB88-vdW and 0.16 (18%) in RPBE. On average rev-vdW-DF2 put the 7 from the gas 0.56 eV (77%) too low, the 5 splittings on the surface 0.29 eV (31%) too low and the 3 recombinations 0.28 eV (22%) too high. In rev-vdW-DF2, 29 differences between them of over 0.2 eV (0.87 on average) were 58% off, and 86% had the right sign. So rev-vdW-DF2 missed our pass mark (0.2 eV and 25%, with differences under 50% off and 85% right in sign). RPBE met it. Trends between faces are barely tested. No measured case had a halogen, a precursor or a large ligand, or was on Mo or a silicide.", "Against 9 binding energies of H, O and small molecules on Ru, Rh and Ir, derived from measurements, the mean absolute error was 0.33 eV (29% of the mean size) in rev-vdW-DF2, 0.49 (43%) in r²SCAN+rVV10, 0.33 (29%) in optB88-vdW and 0.29 (25%) in RPBE. In rev-vdW-DF2, all of them were too strong. RPBE's error is mostly that of NH₃ and two alkanes, which it binds too weakly or not at all. In rev-vdW-DF2, 7 differences between them of over 0.2 eV (0.61 on average) were 25% off, and 100% had the right sign. So rev-vdW-DF2 missed our pass mark (0.2 eV and 25%, with differences under 50% off and 85% right in sign). Trends between faces are barely tested. No measured case had a halogen, a precursor or a large ligand, or was on Mo or a compound."], "this_network": {"fragments": 60, "steps": {"with a saddle": 63, "with no saddle on their lowest proposed path": 9, "with an estimated top": 4, "dropped, since a fragment of theirs falls apart by itself": 3, "left out for want of a value": 1}, "layers": 10, "left_out": ["SiFI3* → SiI3* + F*"]}, "how_steps_are_given": "Each functional's list is the reaction energy and the barrier (electronic, in eV), and log10 of the rate constant per second at 200, 300 and 400 °C. All are for the bare face, and count from reactants that lie apart, so crowding changes them. A rate is the constant times each reactant's coverage, and a landing's is for one site at its dose's pressure. The bonds and the prefactor are rev-vdW-DF2's, and the prefactor goes with the electronic barrier at 300 °C. The lists of fastest steps rank only scissions, chosen transfers and desorption, and not additions or most other reverse steps, which may be faster.", "cycle": {"simulation": "rev-vdW-DF2's at 400 °C", "outcome": "no growth of CoSi, with solid SiP favoured", "route": "A closed route for one unit of film, which doesn't run at any useful rate. It's pieced together from the commonest steps in any of that simulation's cycles, with a preference for taking up a co-reactant and for ordinary by-products.", "net": {"reaction": "CoH(PF3)4(g) + 2 SiH2I2(g) → CoSi(s) + SiI4(g) + 4 PF3(g) + 5/2 H2(g)", "electronic energy, and free energy at 200, 300 and 400 °C with each gas at 1 bar, in eV": {"rev-vdW-DF2": [0.7, -2.55, -3.16, -3.76], "r²SCAN+rVV10": [1.7, -1.55, -2.16, -2.76], "optB88-vdW": [0.88, -2.37, -2.98, -3.57], "RPBE": [0.46, -2.8, -3.4, -4.0]}, "agreement": "The functionals agree on the sign at 300 °C, where they differ by up to 1.24 eV, or 42% of its mean size.", "by_other_methods": {"about": "Enthalpy at 298 K, partly from measurement. The gases and the solid's free atoms are in each method, in Gaussians, with rev-vdW-DF2's vibrations. The atoms condense by their elements' measured enthalpies of sublimation (CRC Handbook, 2000), and a compound forms from its elements in rev-vdW-DF2. It has no spin–orbit coupling, whose lowering of a heavy atom would put deposition further downhill. No rate or simulation uses it. Against the tabulated enthalpies of 12 reductions of gaseous halides and oxides by H₂, the mean absolute error was 0.46 eV (20% of the mean size) in ωB97M-V, 0.55 (23%) in ωB97M(2) and 0.35 (15%) in CCSD(T). So ωB97M-V missed our pass mark (0.5 eV and 15%). On the 26 reactions by which the slabs' methods were checked, the mean absolute error was 0.72 eV (21% of the mean size) in ωB97M-V, 0.85 (25%) in ωB97M(2) and 0.32 (9.4%) in CCSD(T). On the 3 that burn ligands, the mean absolute error was 1.68 eV (2.7% of the mean size) in ωB97M-V, 1.68 (2.7%) in ωB97M(2) and 0.32 (2.1%) in CCSD(T) (on the 1 that gave a value). No scored case had Rh or Ir. The double hybrid ωB97M(2) can break down on Ni and Co complexes: it gives 4.0 eV for Ni(CO)4 → Ni + 4 CO, over twice CCSD(T)'s 1.9. No scored case had Co.", "enthalpy_at_25_°C_eV": {"ωB97M-V": -0.5, "ωB97M(2)": 2.7}}}, "doses": [{"dose": "CoH(PF3)4", "sum": "CoH(PF3)4(g) + Si* → CoSi(s) + 4 PF3(g) + 1/2 H2(g)", "steps": [{"step": "CoH(PF3)4(g) → CoH(PF3)4*", "rev-vdW-DF2": [-0.72, 0.0, 3.6, 3.6, 3.5], "r²SCAN+rVV10": [-0.84, 0.0, 3.6, 3.6, 3.5], "optB88-vdW": [-0.95, 0.0, 3.6, 3.6, 3.5], "RPBE": [0.58, 0.58, -7.4, -6.2, -5.3]}, {"step": "CoH(PF3)4* → Co(PF3)4* + H*", "note": "Its lowest proposed path had no saddle. Any further barrier is the height of a pose on that path over the lowest one.", "rev-vdW-DF2": [-0.1, 0.28, 10.2, 10.8, 11.2], "r²SCAN+rVV10": [-0.19, 0.32, 9.7, 10.4, 10.9], "optB88-vdW": [-0.12, 0.26, 10.4, 11.0, 11.4], "RPBE": [0.02, 0.27, 10.2, 10.8, 11.3], "log10_prefactor": 13.2}, {"step": "Co(PF3)4* → Co(PF3)3* + PF3*", "note": "Its top isn't a converged saddle, but is held where a learned potential's was.", "rev-vdW-DF2": [-2.46, 0.22, 8.8, 9.2, 9.5], "r²SCAN+rVV10": [-2.76, 0.1, 10.0, 10.2, 10.4], "optB88-vdW": [-2.27, 0.28, 8.1, 8.7, 9.0], "RPBE": [-1.92, 0.64, 4.3, 5.5, 6.3], "log10_prefactor": 11.1}, {"step": "Co(PF3)3* → Co(PF3)2* + PF3*", "note": "Its lowest proposed path had no saddle. Any further barrier is the height of a pose on that path over the lowest one.", "rev-vdW-DF2": [-1.13, 0.13, 11.2, 11.5, 11.6], "r²SCAN+rVV10": [-1.2, 0.28, 9.7, 10.2, 10.6], "optB88-vdW": [-1.08, 11.2, 11.4, 11.6], "RPBE": [-1.4, 0.0, 12.6, 12.6, 12.6], "log10_prefactor": 12.6}, {"step": "Co(PF3)2* → Co(PF3)* + PF3*", "note": "Its lowest proposed path had no saddle. Any further barrier is the height of a pose on that path over the lowest one.", "rev-vdW-DF2": [-0.04, 0.02, 12.1, 12.1, 12.1], "r²SCAN+rVV10": [0.04, 0.15, 10.6, 10.9, 11.1], "optB88-vdW": [-0.04, 0.0, 12.4, 12.4, 12.4], "RPBE": [-0.11, 0.0, 12.7, 12.6, 12.6], "log10_prefactor": 12.3}, {"step": "Co(PF3)* → Co* + PF3*", "rev-vdW-DF2": [0.03, 0.45, 8.0, 8.8, 9.4], "r²SCAN+rVV10": [0.13, 5.8, 7.0, 7.9], "optB88-vdW": [0.01, 0.42, 8.4, 9.1, 9.7], "RPBE": [-0.07, 0.28, 9.8, 10.3, 10.7], "bonds_at_the_saddle": "Co–P 3.86 Å", "log10_prefactor": 12.8}, {"step": "PF3* → PF3(g)", "times": "4", "rev-vdW-DF2": [1.85, 1.85, -2.2, 1.0, 3.3], "r²SCAN+rVV10": [2.22, 2.22, -6.1, -2.2, 0.5], "optB88-vdW": [1.84, 1.84, -2.1, 1.1, 3.3], "RPBE": [1.29, 1.29, 3.8, 6.0, 7.5], "log10_prefactor": 17.3}, {"step": "2 H* → H2*", "times": "1/2", "rev-vdW-DF2": [-0.21, 0.22, 11.6, 12.0, 12.3], "r²SCAN+rVV10": [-0.26, 0.16, 12.2, 12.5, 12.7], "optB88-vdW": [-0.2, 0.26, 11.1, 11.6, 11.9], "RPBE": [-0.21, 0.26, 11.1, 11.6, 11.9], "bonds_at_the_saddle": "H–H 1.97 Å", "log10_prefactor": 13.9}, {"step": "H2* → H2(g)", "times": "1/2", "rev-vdW-DF2": [8.5, 9.6, 10.3], "r²SCAN+rVV10": [0.83, 0.83, 6.6, 8.0, 9.0], "optB88-vdW": [0.59, 0.59, 9.2, 10.2, 10.8], "RPBE": [0.44, 0.44, 10.8, 11.5, 11.9], "log10_prefactor": 15.3}, {"step": "Co* → Co(s)", "note": "r²SCAN+rVV10's energy is left out, since the adatom's borrowed change with spin wouldn't cancel against the solid's own. That functional's simulation still uses it.", "reaction_energy_eV": {"rev-vdW-DF2": -1.12, "optB88-vdW": -1.08, "RPBE": -0.96}}, {"step": "2 Co(s) + Si* → Co2Si(s)", "times": "1/2", "reaction_energy_eV": {"rev-vdW-DF2": -1.24, "r²SCAN+rVV10": -0.97, "optB88-vdW": -1.15, "RPBE": -1.14}}, {"step": "Co2Si(s) + Si* → 2 CoSi(s)", "times": "1/2", "reaction_energy_eV": {"rev-vdW-DF2": -0.94, "r²SCAN+rVV10": -0.9, "optB88-vdW": -0.84, "RPBE": -0.96}}]}, {"dose": "SiH2I2", "sum": "2 SiH2I2(g) → SiI4(g) + 2 H2(g) + Si*", "steps": [{"step": "SiH2I2(g) → SiH2I2*", "times": "2", "rev-vdW-DF2": [-2.5, 0.0, 4.7, 4.6, 4.6], "r²SCAN+rVV10": [-2.73, 0.0, 4.7, 4.6, 4.6], "optB88-vdW": [-2.39, 0.0, 4.7, 4.6, 4.6], "RPBE": [-1.22, 0.0, 4.7, 4.6, 4.6]}, {"step": "SiH2I2* → SiHI2* + H*, with no saddle by assumption", "times": "2", "note": "Many starts of SiH2I2* fell apart as they relaxed on the learned potential PET-MAD, so the simulation lets it split and rejoin with no saddle, beside any path that has one. DFT didn't test that.", "reaction_energy_eV": {"rev-vdW-DF2": -0.23, "r²SCAN+rVV10": -0.28, "optB88-vdW": -0.1, "RPBE": -0.15}}, {"step": "SiHI2* → SiI2* + H*", "times": "2", "rev-vdW-DF2": [-0.05, 0.02, 13.0, 13.0, 13.1], "r²SCAN+rVV10": [0.01, 0.05, 12.7, 12.8, 12.9], "optB88-vdW": [-0.08, 0.03, 13.0, 13.0, 13.0], "RPBE": [-0.06, 0.03, 12.9, 12.9, 13.0], "bonds_at_the_saddle": "Si–H 2.20 Å", "log10_prefactor": 13.2}, {"step": "SiI2* → SiI* + I*", "rev-vdW-DF2": [0.05, 0.17, 10.7, 11.0, 11.2], "r²SCAN+rVV10": [0.06, 0.26, 9.7, 10.2, 10.5], "optB88-vdW": [0.02, 11.0, 11.3, 11.5], "RPBE": [-0.04, 0.17, 10.7, 11.0, 11.2], "bonds_at_the_saddle": "Si–I 3.30 Å", "log10_prefactor": 12.5}, {"step": "SiI* → Si* + I*", "rev-vdW-DF2": [0.16, 0.19, 10.3, 10.7, 10.9], "r²SCAN+rVV10": [0.12, 0.2, 10.2, 10.6, 10.8], "optB88-vdW": [0.15, 0.16, 10.6, 10.9, 11.1], "RPBE": [0.1, 0.16, 10.6, 10.9, 11.1], "bonds_at_the_saddle": "Si–I 4.33 Å", "log10_prefactor": 12.3}, {"step": "SiI2* + I* → SiI3*", "note": "Its lowest proposed path had no saddle. Any further barrier is the height of a pose on that path over the lowest one.", "rev-vdW-DF2": [0.58, 0.58, 6.7, 7.9, 8.7], "r²SCAN+rVV10": [0.69, 0.69, 5.5, 6.9, 7.9], "optB88-vdW": [0.46, 0.46, 8.0, 8.9, 9.6], "RPBE": [0.41, 0.41, 8.3, 9.0, 9.5], "log10_prefactor": 13.0}, {"step": "SiI3* + I* → SiI4*", "note": "In DFT further bonds parted beyond its top.", "rev-vdW-DF2": [0.12, 0.13, 11.3, 11.5, 11.7], "r²SCAN+rVV10": [0.23, 0.27, 9.8, 10.3, 10.6], "optB88-vdW": [0.09, 0.13, 11.2, 11.5, 11.7], "RPBE": [0.55, 0.56, 6.6, 7.7, 8.4], "bonds_at_the_saddle": "Si–I 3.12 Å", "log10_prefactor": 12.6}, {"step": "SiI4* → SiI4(g)", "rev-vdW-DF2": [3.47, 3.47, -19.6, -13.3, -9.0], "r²SCAN+rVV10": [3.54, 3.54, -20.4, -14.0, -9.5], "optB88-vdW": [3.48, 3.48, -19.7, -13.4, -9.0], "RPBE": [1.45, 1.45, 1.9, 4.5, 6.2], "log10_prefactor": 17.2}, {"step": "2 H* → H2*", "times": "2", "values": "as above"}, {"step": "H2* → H2(g)", "times": "2", "values": "as above"}]}]}, "competing_reactions": {"fastest_steps_of_each_reactant_and_ligand": {"CoH(PF3)4*": [{"step": "CoH(PF3)4* → CoH(PF3)4(g)", "rev-vdW-DF2": [0.72, 0.72, 10.2, 11.4, 12.3], "r²SCAN+rVV10": [0.84, 0.84, 8.9, 10.4, 11.4], "optB88-vdW": [0.95, 0.95, 7.7, 9.4, 10.5], "RPBE": [-0.58, 0.0, 13.0, 13.1, 13.1], "log10_prefactor": 17.7}, {"step": "CoH(PF3)4* → Co(PF3)4* + H*", "values": "as above"}, {"step": "CoH(PF3)4* + H* → Co(PF3)4* + H2*", "rev-vdW-DF2": [-0.31, 0.33, 9.9, 10.6, 11.0], "r²SCAN+rVV10": [-0.45, 0.44, 8.8, 9.6, 10.3], "optB88-vdW": [-0.32, 0.33, 10.0, 10.6, 11.1], "RPBE": [-0.18, 0.11, 12.3, 12.5, 12.7], "bonds_at_the_saddle": "Co–H 2.03 Å, H–H 0.94 Å", "log10_prefactor": 13.5}], "SiH2I2*": [{"step": "SiH2I2* → SiHI2* + H*, with no saddle by assumption", "values": "as above"}, {"step": "SiH2I2* → SiH2I* + I*", "rev-vdW-DF2": [-0.47, 0.1, 11.1, 11.3, 11.4], "r²SCAN+rVV10": [-0.58, 10.7, 11.0, 11.2], "optB88-vdW": [-0.39, 0.09, 11.2, 11.4, 11.5], "RPBE": [-0.49, 0.12, 10.9, 11.1, 11.3], "bonds_at_the_saddle": "I–Si 3.36 Å", "log10_prefactor": 12.2}, {"step": "SiH2I2* → SiHI2* + H*", "rev-vdW-DF2": [-0.23, 0.61, 6.7, 7.8, 8.6], "r²SCAN+rVV10": [-0.28, 0.73, 5.3, 6.7, 7.6], "optB88-vdW": [-0.1, 0.56, 7.2, 8.2, 8.9], "RPBE": [-0.15, 0.61, 6.6, 7.7, 8.5], "bonds_at_the_saddle": "Si–H 2.95 Å", "log10_prefactor": 13.1}, {"step": "SiH2I2* → SiH2I2(g)", "rev-vdW-DF2": [2.5, 2.5, -9.2, -4.6, -1.5], "r²SCAN+rVV10": [2.73, 2.73, -11.6, -6.7, -3.2], "optB88-vdW": [2.39, 2.39, -8.0, -3.7, -0.7], "RPBE": [1.22, 1.22, 4.5, 6.6, 8.1], "log10_prefactor": 17.3}], "PF3*": [{"step": "PF3* → PF2* + F*", "rev-vdW-DF2": [0.28, 0.8, 4.3, 5.8, 6.8], "r²SCAN+rVV10": [0.3, 0.9, 3.3, 4.9, 6.1], "optB88-vdW": [0.25, 0.81, 4.2, 5.7, 6.7], "RPBE": [0.31, 0.91, 3.2, 4.8, 6.0], "bonds_at_the_saddle": "F–P 2.08 Å", "log10_prefactor": 12.8}, {"step": "PF3* → PF3(g)", "values": "as above"}]}, "the_precursor_alone": {"about": "One dose and purge of the precursor on the clean face at 400 °C, in rev-vdW-DF2's simulation.", "gases_given_off_less_taken_up_per_nm2": {"SiF4(g)": 3.2, "CoH(PF3)4(g)": -1.4, "SiHF3(g)": 0.94, "H2(g)": 0.21, "PF3(g)": 0.16, "SiF2(g)": 0.025}, "left_on_each_nm2": {"P*": 5.3, "Co*": 0.12, "SiF3*": 0.074}, "one_of_its_routes": "13/2 CoSi(s) + CoH(PF3)4(g) → 13/4 Co2Si(s) + Co(s) + 9/4 SiF4(g) + SiHF3(g) + 4 P*", "steps": [{"step": "CoH(PF3)4(g) → CoH(PF3)4*", "values": "as above"}, {"step": "CoH(PF3)4* → Co(PF3)4* + H*", "values": "as above"}, {"step": "Co(PF3)4* → Co(PF3)3* + PF3*", "values": "as above"}, {"step": "Co(PF3)3* → Co(PF3)2* + PF3*", "values": "as above"}, {"step": "Co(PF3)2* → Co(PF3)* + PF3*", "values": "as above"}, {"step": "Co(PF3)* → Co* + PF3*", "values": "as above"}, {"step": "PF3* → PF2* + F*", "times": "4", "values": "as above"}, {"step": "PF2* → PF* + F*", "times": "4", "rev-vdW-DF2": [-0.38, 0.36, 9.6, 10.2, 10.7], "r²SCAN+rVV10": [-0.29, 0.58, 7.2, 8.3, 9.0], "optB88-vdW": [-0.45, 0.33, 10.0, 10.6, 11.0], "RPBE": [-0.38, 0.39, 9.3, 10.0, 10.5], "bonds_at_the_saddle": "F–P 1.79 Å", "log10_prefactor": 13.4}, {"step": "PF* → F* + P*", "times": "4", "rev-vdW-DF2": [-1.05, 0.22, 10.3, 10.7, 10.9], "r²SCAN+rVV10": [-1.24, 0.23, 10.2, 10.6, 10.9], "optB88-vdW": [-1.0, 0.31, 9.3, 9.9, 10.3], "RPBE": [-0.99, 0.31, 9.3, 9.9, 10.3], "bonds_at_the_saddle": "F–P 1.81 Å", "log10_prefactor": 12.6}, {"step": "Co* → Co(s)", "values": "as above"}, {"step": "2 CoSi(s) → Co2Si(s) + Si*", "times": "13/4", "reaction_energy_eV": {"rev-vdW-DF2": 0.94, "r²SCAN+rVV10": 0.9, "optB88-vdW": 0.84, "RPBE": 0.96}}, {"step": "Si* + F* → SiF*", "times": "13/4", "rev-vdW-DF2": [-0.09, 0.63, 6.1, 7.2, 8.0], "r²SCAN+rVV10": [-0.15, 0.86, 3.6, 5.2, 6.3], "optB88-vdW": [-0.06, 0.61, 6.3, 7.4, 8.2], "RPBE": [-0.08, 0.68, 5.5, 6.8, 7.7], "bonds_at_the_saddle": "F–Si 1.86 Å", "log10_prefactor": 12.8}, {"step": "SiF* + F* → SiF2*", "times": "13/4", "rev-vdW-DF2": [-0.56, 0.15, 10.8, 11.0, 11.2], "r²SCAN+rVV10": [-0.45, 0.19, 10.3, 10.7, 10.9], "optB88-vdW": [-0.65, 0.16, 10.7, 11.0, 11.2], "RPBE": [-0.63, 0.24, 9.8, 10.3, 10.6], "bonds_at_the_saddle": "Si–F 2.15 Å", "log10_prefactor": 12.4}, {"step": "SiF2* + F* → SiF3*", "times": "13/4", "rev-vdW-DF2": [-0.52, 10.5, 10.8, 11.0], "r²SCAN+rVV10": [-0.57, 0.13, 10.6, 10.9, 11.0], "optB88-vdW": [-0.56, 10.5, 10.8, 11.0], "RPBE": [-0.53, 0.27, 9.1, 9.6, 9.9], "bonds_at_the_saddle": "F–Si 2.22 Å", "log10_prefactor": 12.0}, {"step": "SiF3* + H* → SiHF3*", "rev-vdW-DF2": [0.02, 0.21, 11.1, 11.5, 11.7], "r²SCAN+rVV10": [-0.07, 0.16, 11.6, 11.9, 12.1], "optB88-vdW": [0.06, 0.27, 10.4, 10.9, 11.3], "RPBE": [0.04, 0.22, 10.9, 11.3, 11.6], "bonds_at_the_saddle": "Si–H 2.23 Å", "log10_prefactor": 13.3}, {"step": "SiHF3* → SiHF3(g)", "rev-vdW-DF2": [1.18, 1.18, 4.1, 6.2, 7.6], "r²SCAN+rVV10": [1.43, 1.43, 1.4, 3.9, 5.7], "optB88-vdW": [1.15, 1.15, 4.4, 6.4, 7.8], "RPBE": [0.6, 0.6, 10.2, 11.2, 11.9], "log10_prefactor": 16.5}, {"step": "SiF3* + F* → SiF4*", "times": "9/4", "note": "Its top is the highest of several saddles.", "rev-vdW-DF2": [0.64, -3.5, -0.7, 1.2], "r²SCAN+rVV10": [0.64, 1.57, -4.3, -1.4, 0.6], "optB88-vdW": [0.64, 1.51, -3.6, -0.8, 1.1], "RPBE": [0.45, 1.61, -4.8, -1.8, 0.3], "bonds_at_the_saddle": "F–Si 2.25 Å", "log10_prefactor": 12.4}, {"step": "SiF4* → SiF4(g)", "times": "9/4", "rev-vdW-DF2": [0.23, 0.23, 12.8, 13.1, 13.1], "r²SCAN+rVV10": [0.33, 0.33, 11.9, 12.2, 12.5], "optB88-vdW": [0.31, 0.31, 12.0, 12.4, 12.6], "RPBE": [-0.11, 0.0, 13.0, 13.1, 13.1], "log10_prefactor": 15.1}]}, "by_thermodynamics": {"about": "Each reactant's most favourable overall reaction by itself or with the film, whatever its rate, among the calculated solids and this network's gases, by rev-vdW-DF2's free energy at 300 °C.", "CoH(PF3)4": {"reaction": "3 CoSi(s) + CoH(PF3)4(g) → 4 CoP(s) + 3 SiF4(g) + 1/2 H2(g)", "electronic energy, and free energy at 200, 300 and 400 °C with each gas at 1 bar, in eV": {"rev-vdW-DF2": [-9.28, -10.98, -11.29, -11.61], "r²SCAN+rVV10": [-9.38, -11.08, -11.4, -11.71], "optB88-vdW": [-9.64, -11.34, -11.66, -11.97], "RPBE": [-8.66, -10.36, -10.67, -10.99]}, "agreement": "The functionals agree on the sign at 300 °C, where they differ by up to 0.99 eV, or 9% of its mean size."}, "SiH2I2": {"reaction": "1/2 CoSi(s) + SiH2I2(g) → 1/2 CoSi2(s) + 1/2 SiI4(g) + H2(g)", "electronic energy, and free energy at 200, 300 and 400 °C with each gas at 1 bar, in eV": {"rev-vdW-DF2": [-0.2, -0.38, -0.41, -0.44], "r²SCAN+rVV10": [-0.19, -0.37, -0.4, -0.43], "optB88-vdW": [-0.16, -0.34, -0.37, -0.41], "RPBE": [-0.01, -0.19, -0.22, -0.25]}, "agreement": "The functionals agree on the sign at 300 °C, where they differ by up to 0.19 eV, or 54% of its mean size."}}, "decomposition_in_the_gas": {"method": "Single points in Gaussian bases in our DFT code, on PBE0-D3(BJ) structures, for the single steps that a search with the learned potential OrbMol-v2 found likeliest. Saddles have transition-state theory's rates, and bonds that break without one a ceiling, from rejoining at every collision. The rates are for 10 Pa of the vapour in 100 Pa of N2, and are forward ones alone, so less is lost where the products rejoin. Surfaces, chains and routes of several steps aren't counted, and can be far faster. Against 5 measured rates of silanes' and aluminium alkyls' eliminations at high pressure, the rates were off by a mean factor of 18.1 in ωB97M-V, 19.8 in PBE0-D3(BJ) and 86.0 in r²SCAN-D4. As free-energy barriers, in ωB97M-V, 8 differences between them of over 0.2 eV (0.68 on average) were 29% off, and 100% had the right sign. So ωB97M-V missed our pass mark (tenfold, with differences under 50% off and 85% right in sign). No transition metal's rate was checked, nor the slowing at low pressure. These rates aren't in the simulation.", "CoH(PF3)4": {"fastest_at_400_°C": "CoH(PF3)4 → CoH(PF3)3 + PF3", "log10 of a ceiling on the calculated channels' forward rate per second at 200, 300 and 400 °C": {"ωB97M-V": [-0.3, 3.3, 5.7], "PBE0-D3(BJ)": [-1.5, 2.3, 5.0], "r²SCAN-D4": [-3.6, 0.6, 3.5], "ωB97M(2)": [-6.0, -1.4, 1.8], "CCSD(T)": [-2.4, 1.6, 4.3]}}, "SiH2I2": {"fastest_at_400_°C": "SiH2I2 → SiHI + HI", "log10 of the calculated channels' forward rate per second at 200, 300 and 400 °C": {"ωB97M-V": [-13.2, -8.7, -5.7], "PBE0-D3(BJ)": [-14.2, -9.5, -6.2], "r²SCAN-D4": [-14.1, -9.3, -6.1], "ωB97M(2)": [-13.8, -9.3, -6.1], "CCSD(T)": [-13.5, -9.0, -5.8]}}}}, "simulated_growth": {"about": "Simulated every 25 °C. Growth is the metal's atoms a nm² in the last cycle, and counts from 0.15. It's unlimited, as in chemical vapour deposition, if it's over 30 or if a dose of the precursor by itself still deposits over a quarter as much after 200 to 1,900 s of it, on the shared steps, which lack any traps or routes that this cycle's add. That deposit may then still be changing, by tenfold or more. What one reactant deposits otherwise is named at about that share, and etching is a net loss of the metal. Such rates assume an endless supply of gas. Self-limited growth needn't be saturated, since the cycle may clear the residues that stop a reactant by itself. A window is where growth is self-limited, the metal's share of the deposit is within 9 at.% of the film's, the precursor doesn't go on depositing with its residues, and no foreign solid is named. One is named only if it's favoured at the end of every dose (in unlimited growth, of the precursor's), among the elements and the incomplete set of compounds, nearly all binary, that were calculated. The face also has to hold over one atom a nm² of each of its foreign elements, even if only in whole ligands, so a solid may be favoured within a window too. Of several, the one that gains most for each of its atoms is named, though another may be more stable. All four functionals put every checked deposition from a halide, a carbonyl or RuO4 too far uphill, by about half of its enthalpy's mean size, so a lack of growth, or etching, may be false even where they agree.", "doubt": "Any metal from the precursor by itself grows at this compound face's rates, though it would soon cover the face, so such growth may be false. ", "rev-vdW-DF2": {"°C": [100, 150, 200, 250, 300, 350, 400], "Co in a cycle": [0, 0, 0, 0, 0, 0, 0], "Si in a cycle": [0, 0, 0, 0, 0, 0.0051, 0.008], "Co from the precursor alone": [0, 0, 0.0088, 0.016, 0, 0, 0], "still_changing_in_the_last_cycle": "500 to 650 °C", "at_400_°C_where_the_cycles_give_no_growth": {"left_on_each_nm2": {"Si*": 15, "P*": 6.2}, "most_limiting_step": "None was found within a few cycles, but making PF3* → PF3(g) ten times faster both ways helps later. Over the last 20 of 200 more cycles the mean growth is 0.0034 with that haste, and 0.0019 without. No other step was followed so long."}}, "r²SCAN+rVV10": {"°C": [100, 150, 200, 250, 300, 350, 400], "Co in a cycle": [0, 0, 0, 0, 0, 0, 0], "Si in a cycle": [0, 0, 0, 0, 0, 0, 0], "Co from the precursor alone": [0, 0, 0, 0, 0, 0, 0], "at_400_°C_where_the_cycles_give_no_growth": {"left_on_each_nm2": {"Si*": 14, "P*": 5.5}, "most_limiting_step": "The face is still slowly filling with P, of which the doses remove less than they bring."}}, "optB88-vdW": {"°C": [100, 150, 200, 250, 300, 350, 400], "Co in a cycle": [0, 0, 0, 0.006, 0.0098, 0.015, 0.022], "Si in a cycle": [0, 0, 0.0069, 0.012, 0.02, 0.03, 0.044], "Co from the precursor alone": [0.0092, 0.027, 0.037, 0.02, 0.01, 0.015, 0.022], "the same if its residues can form solids": [0.007, 0.011, 0.021, 0, 0, 0.018, 0.051], "still_changing_in_the_last_cycle": "275 to 650 °C", "at_400_°C_where_the_cycles_give_no_growth": {"left_on_each_nm2": {"Si*": 13, "P*": 7.1}, "most_limiting_step": "CoH(PF3)4* → Co(PF3)4* + H*, in the dose and purge of CoH(PF3)4. Its barrier on the bare face is 0.26 eV. Made ten times faster both ways, it raises the growth a few cycles later from 0.021 to 0.14, the most of 25 tried that pile up no residue. Over the last 20 of 200 more cycles the mean growth is 0.027 with that haste, and 0.01 without."}}, "RPBE": {"°C": [100, 150, 200, 250, 300, 350, 400], "Co in a cycle": [0, 0, 0, 0, 0, 0, 0], "Si in a cycle": [0, 0, 0, 0, 0, 0, 0], "Co from the precursor alone": [0, 0, 0, 0, 0, 0, 0], "at_400_°C_where_the_cycles_give_no_growth": {"left_on_each_nm2": {"Si*": 13}, "most_limiting_step": "CoH(PF3)4* → Co(PF3)4* + H*, in the dose and purge of CoH(PF3)4. Its barrier on the bare face is 0.27 eV. Made ten times faster both ways, it raises the growth a few cycles later from 1.8e-06 to 1.6e-05, the most of 23 tried that pile up no residue. Over the last 20 of 200 more cycles the mean growth is 1.6e-05 with that haste, and 1.8e-06 without."}}, "rev-vdW-DF2, if every adsorbate crowds every other": {"50 to 100 °C": "no growth of CoSi", "125 to 575 °C": "no growth of CoSi, with solid SiP favoured", "600 to 650 °C": "no growth of CoSi, with solid SiP favoured; the precursor by itself deposits more if its residues can form Co2P"}, "rev-vdW-DF2, if a metal atom can join or leave the film with one halogen, as at a kink": {"50 to 525 °C": "no growth of CoSi, with solid SiP favoured", "550 to 650 °C": "no growth of CoSi, with solid SiP favoured; the precursor by itself deposits more if its residues can form Co2P"}}, "one_simulated_cycle": {"about": "Cycle 100 of rev-vdW-DF2's simulation at 400 °C, on each nm². Only the largest amounts are given.", "doses": [{"dose": "CoH(PF3)4", "gases_given_off_less_taken_up": {"PF3(g)": 0.014}, "left_after_its_purge": {"Si*": 15, "P*": 6.2}, "change_in_solids": {}}, {"dose": "SiH2I2", "gases_given_off_less_taken_up": {"SiH2I2(g)": -360, "H2(g)": 360, "SiI2(g)": 360, "I(g)": 0.018}, "left_after_its_purge": {"Si*": 15, "P*": 6.2}, "change_in_solids": {}}]}, "simulated_window_up_to_400_°C": {"rev-vdW-DF2": "none", "r²SCAN+rVV10": "none", "optB88-vdW": "none", "RPBE": "none", "agreement": "No functional has one.", "rev-vdW-DF2, if every adsorbate crowds every other": "none", "rev-vdW-DF2, if the steps whose tops weren't found have no barrier": "none", "rev-vdW-DF2, if a metal atom can join or leave the film with one halogen, as at a kink": "none"}}